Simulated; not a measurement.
{"formula": "Zr2Sn", "space_group": "P4/nmm", "property": "Bader charges", "method": {"name": "r²SCAN, with Bader's analysis of the density", "program": "our DFT code", "known_error": "In our tests on over 100 crystals, our DFT code's and VASP's mean charges of an element differed by 0.01 e in the median, and by about 0.3 e at most, in perchlorates, where our DFT code's match a calculation with all the electrons."}, "notes": ["Sites are numbered by element in the order of the structure's list, and are given only where an element's atoms differ by 0.05 e or more.", "A Bader charge is not an oxidation state: in a salt it's usually smaller, and in an alloy it also counts how the atoms share the space.", "Our own script averages the atoms' charges, and gives any maximum of the density on a bond between two like atoms of a non-metal or metalloid to those atoms.", "Electrons between the atoms, as in an electride, count as an atom's unless the density has a maximum there.", "The values leave out spin–orbit coupling."], "caution": "The crystal's structure or ground state is in some doubt; see the notes after the results.", "structure": {"origin_choice": 2, "cell": {"a": 4.138, "c": 8.074}, "sites": [["Zr", "2a", 0.75, 0.25, 0], ["Zr", "2c", 0.25, 0.25, 0.3573], ["Sn", "2c", 0.25, 0.25, 0.7233]], "relaxed_in": "r²SCAN", "starting_structure": "a calculated one from the Alexandria database"}, "values": {"mean_charges_e": {"Zr": 0.92, "Sn": -1.84}, "charges_of_unlike_sites_e": {"Zr1": 0.6, "Zr2": 1.24}, "mean_basin_volumes_Å3": {"Zr": 18.7, "Sn": 31.8}}, "ground_state": {"method": "r²SCAN", "program": "our DFT code", "energy_above_hull_meV_per_atom": 43, "magnetic_order": "antiferromagnetic", "kind_of_order_is_decided_in_this_method": false}, "notes_on_the_results": {"notes": ["The remaining notes are on the crystal's structure and ground state.", "Another structure of this formula, one built by analogy with a form of Ti₂Sn, in space group P6_3/mmc, lies 13 meV per atom below the crystal.", "The magnetic order is undecided, since the lowest states are too close to rank with confidence. Only some starts reach its moments, and DFT often gives such a metal moments that the real one lacks, so this one's may not be real.", "In its magnetic order, a distortion strains the crystal by up to 0.5% and shifts atoms by up to 0.01 Å, which is averaged out in the structure that is given."]}, "run_times": {"this_property": ["Our DFT code, r²SCAN single point with Bader charges (12 atoms, 400 k-points, spin-polarised): 42 s on 16 vCPUs (AMD EPYC)."]}}